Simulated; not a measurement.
{"formula": "Sr2Ni3IrAs4", "space_group": "P-4m2", "property": "magnetic moments under pressure", "method": {"name": "r²SCAN, from cells of slightly less and more volume with the shape and atoms relaxed, at 0 K", "program": "dft", "known_error": "In our tests of r²SCAN on three strongly magnetic metals, the net moment's fall with pressure was within 12% of the measured one in two of them, but three times too small in YFe₂, and in 29 crystals whose d ln m/d ln V was 1 or more, another meta-GGA found no magnetic order in half, and typically differed by a factor of two in the rest."}, "notes": ["The values leave out spin–orbit coupling.", "The remaining notes are on the crystal's structure and ground state.", "r²SCAN can give a metal moments that are too large, or that the real one lacks, and can choose the wrong order."], "caution": "The crystal's structure or ground state is in some doubt; see the notes after the results.", "values": {"log_moment_slope_with_log_volume": 2.86, "hydrostatic_bulk_modulus_GPa": 105}, "structure": {"cell": {"a": 4.22, "c": 9.845}, "sites": [["Sr", "2g", 0, 0.5, 0.2562], ["Ni", "1a", 0, 0, 0], ["Ni", "2g", 0, 0.5, 0.6144], ["Ir", "1b", 0.5, 0.5, 0], ["As", "1c", 0.5, 0.5, 0.5], ["As", "1d", 0, 0, 0.5], ["As", "2g", 0, 0.5, 0.8626]], "relaxed_in": "r²SCAN", "starting_structure": "a calculated one from the Alexandria database"}, "ground_state": {"method": "r²SCAN", "program": "dft", "energy_above_hull_meV_per_atom": 54, "magnetic_order": "antiferromagnetic", "kind_of_order_is_decided_in_this_method": false}, "notes_on_the_results": {"notes": ["With 2% less and more volume (steps of 0.02 in ln V), and the shape and atoms relaxed, in the same magnetic order, the pressure changes by +2.19 and −1.99 GPa, which is a bulk modulus of 105 GPa. Each 1% of volume changes a by 0.37% and c by 0.26%.", "The integral of the spin density's size, which is 0.13 μB per atom, changes by −6.11% when squeezed and by +5.35% when stretched, so d ln m/d ln V is 2.86.", "The remaining notes are on the crystal's structure and ground state.", "The magnetic order is undecided, since the lowest states are too close to rank with confidence."]}, "run_times": {"this_property": ["r²SCAN relaxation in a fixed cell, 7 runs (20 atoms, 288 k-points, spin-polarised): from 53 s (2 steps) to 3.1 min (5 steps) on 16 vCPUs, summing to 14 min."]}}